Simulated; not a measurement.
{"material": "Fm-3m Au(100) on P6₃mc MoN(10-10)", "family": "joints between two conductors", "design": {"substrate": "MoN", "film": "Au", "fit": 1}, "method": "One abrupt interface between two stoichiometric slabs in vacuum, at 0 K, with the film strained to the substrate. Indices are on the axes of each space group's standard setting. Each crystal was relaxed beforehand in r²SCAN+rVV10 in VASP. The learned potential PET-MAD ranked its faces and endings, and with D3 chose the arrangement, and but for magnetic metals and some other magnets set the film's thinning and inner displacements and each slab's far face, which DFT holds as they are. r²SCAN+rVV10 in our DFT code (PAW, 480 eV, dipole correction) relaxed up to 6 Å on each side of the interface, and the same atoms of each slab alone, for up to three pairs of endings. The values are those of the pair with the highest work of separation less the cost of its two cuts, which is the potential's less what the bare slabs gain in DFT. That pair's bare substrate is then looked up in a table, made once beforehand, of the slabs that this library's calculations relaxed for the same cut of that face. The lowest in the same cell and on the same k-mesh is taken, unless one on another mesh, or in a smaller cell that tiles this one, is clearly lower. Any with more paired anions is passed over. The table's slab is run as it stands, in this cell and on this k-mesh, and here it's 0.17 J/m² lower than the search's own. So the work of separation, the substrate's bare levels and the contact potential are that slab's. The bare film is the search's own, and may not be its lowest.", "check_against_measurements": {"summary": "The works were compared with published values for 30 pairs. The 6 pairs of solid elements, whose values rest on estimated surface energies, were 0.27 J/m² off (root mean square), but the 24 of a metal on a carbide, nitride or boride, mostly measured as liquid drops and then raised by 28% (the median by which the solid metals' calculated surface energies exceed their liquids' measured surface tensions), were 1.3 J/m² too high on average, and their differences hardly beat predicting none (1.15 against 1.26 J/m²). The work functions of 41 faces, nearly all of elements, were 0.31 eV off, and 0.11 eV too low on average. Works between other compounds, and the distance, are unchecked. About a fifth of the library was added after this comparison: most of its magnets, ordered alloys and semimetals, every crystal of over 24 atoms, and those with Pr, Nd or a noble gas.", "properties": {"work of separation": {"bar": "missed, with an error in a change of 1.18 J/m², against a bar of 0.45 and 1.44 for predicting no change", "least_change_taken_as_resolved": "1.45 J/m²"}, "contact potential": {"bar": "missed, with an error in a change of 0.41 eV, against a bar of 0.30 and 0.82 for predicting no change", "least_change_taken_as_resolved": "0.45 eV"}}}, "warnings": ["Nothing tests how far the two crystals would react in time, or whether this interface could be grown. Other faces, endings or oxygen contents can give very different values."], "caution": "Some of these results are doubtful; see the notes after them.", "substrate": {"formula": "MoN", "space_group": "P6_3mc", "lattice_lengths_A": [5.733, 5.733, 5.637], "face": "(10-10)", "cells_in_the_ending": 1, "outer_planes_before_relaxing": "N₂, Mo₄ at 0.8 Å, N₂ at 1.7 Å, N₂ at 2.5 Å", "on_the_relaxed_bare_face": "each element's outermost atom lies at a depth of 0.0 Å for N and 0.7 Å for Mo", "bare_work_function_eV": 4.8}, "film": {"formula": "Au", "space_group": "Fm-3m", "lattice_lengths_A": [4.112, 4.112, 4.112], "face": "(100)", "cells_in_the_ending": 1, "outer_planes_before_relaxing": "Au, Au at 2.1 Å", "note": "The lattice lengths are the unstrained crystal's, and the bare levels the strained film's.", "bare_work_function_eV": 5.11}, "fit": "4 cells of Au(100) on 1 of MoN(10-10), with [01-1] along [0001], in 32.3 Å² and 72 atoms; the film is strained by −1.4% and −3.0% in the plane and +3.4% along its normal", "values": {"work_of_separation_J_per_m2": 2.22, "shortest_distance_across_A": 2.17, "contact_potential_eV": 0.32}, "standard_errors": {"work_of_separation_J_per_m2": 0.03, "shortest_distance_across_A": 0.02, "contact_potential_eV": 0.19}, "definitions": {"work_of_separation_J_per_m2": "The energy to part the interface into two relaxed slabs, with the film still strained.", "shortest_distance_across_A": "The shortest distance between an atom of the substrate and one of the film.", "contact_potential_eV": "The film's work function less the substrate's, on the bare faces that join.", "standard_errors": "Rough allowances for tied endings or joined cells, a field in a slab, charge in r²SCAN's bands or a semimetal's gap on the k-mesh. They aren't statistical, and leave out the method's own error."}, "search": ["the learned potential PET-MAD, with D3's dispersion, relaxed 32 placings of 2 pairs of endings, and has a work of separation of 2.37 J/m² for this one, against its own bare slabs", "MoN ends, before relaxing and in one cell of its face, in N₂, Mo₄ at 0.8 Å, N₂ at 1.7 Å, N₂ at 2.5 Å"], "other_endings": ["with MoN ending in another arrangement of the same planes, the search's own cells rank 0.11 J/m² behind in the same DFT, and that pair was taken no further", "another pair of endings ties with the first, in this ranking or in the potential's alone, so its values could have come first"], "bonding": "shortest distance across 2.17 Å (Au–N, the film's atom first); contacts within 1.17 times their covalent radii and 0.7 Å of both atoms' shortest: Au–N 6.2 per nm² at 2.17 Å, Au–Mo 12.4 per nm² at 2.77–2.82 Å", "structure": {"cell_A": [[5.637, 0.0, 0.0], [0.0, 5.733, 0.0], [0.0, 0.0, 40.32]], "symbols": "N N Mo Mo Mo Mo N N N N Mo Mo Mo Mo N N N N Mo Mo Mo Mo N N N N Mo Mo Mo Mo N N N N Mo Mo Mo Mo N N N N Mo Mo Mo Mo N N Au Au Au Au Au Au Au Au Au Au Au Au Au Au Au Au Au Au Au Au Au Au Au Au", "substrate_atoms": 48, "positions_from_the_learned_potential_A": [[4.26, 2.86, 7.04], [4.22, 5.73, 7.02], [5.54, 4.35, 7.78], [5.55, 1.38, 7.78], [2.9, 1.47, 7.79], [2.9, 4.26, 7.79], [1.39, 2.86, 8.25], [1.44, 5.73, 8.26], [4.24, 4.29, 9.34], [4.24, 1.43, 9.34], [2.78, 2.87, 10.04], [2.8, 5.72, 10.07], [0.05, 0.0, 10.07], [0.02, 2.86, 10.15], [1.44, 4.3, 10.94], [1.45, 1.43, 10.94], [4.29, 5.73, 11.75], [4.11, 2.87, 11.77], [0.01, 1.55, 12.55], [0.01, 4.18, 12.55], [2.83, 4.42, 12.68], [2.83, 1.32, 12.68], [1.28, 5.73, 13.44], [1.46, 2.87, 13.44], [4.27, 1.43, 14.27], [4.27, 4.3, 14.27], [2.83, 0.0, 14.96], [2.79, 2.87, 15.1], [5.61, 2.87, 15.1], [0.01, 0.0, 15.23], [1.46, 1.43, 15.92], [1.43, 4.3, 15.93], [4.28, 2.86, 16.76], [4.1, 5.72, 16.75], [5.6, 4.39, 17.6], [0.0, 1.32, 17.52], [2.84, 1.52, 17.66], [2.81, 4.18, 17.61], [1.29, 2.85, 18.37], [1.47, 5.72, 18.36], [4.17, 4.33, 19.23], [4.32, 1.46, 19.22], [2.8, 2.78, 19.96], [2.81, 0.15, 20.0], [0.04, 5.64, 19.97], [0.01, 3.04, 20.08], [1.53, 4.33, 20.64], [1.3, 1.46, 20.63], [0.03, 0.2, 33.3], [4.26, 1.63, 31.17], [0.03, 0.21, 29.02], [4.26, 1.64, 26.88], [0.01, 0.21, 24.78], [4.21, 1.63, 22.25], [2.85, 0.2, 33.3], [1.44, 1.63, 31.17], [2.85, 0.21, 29.02], [1.44, 1.64, 26.91], [2.9, 0.22, 24.75], [1.41, 1.66, 22.81], [0.03, 3.06, 33.3], [4.26, 4.5, 31.17], [0.03, 3.07, 29.02], [4.26, 4.51, 26.88], [5.63, 3.07, 24.77], [4.28, 4.51, 22.29], [2.85, 3.06, 33.3], [1.44, 4.5, 31.17], [2.85, 3.07, 29.02], [1.44, 4.51, 26.91], [2.88, 3.07, 24.76], [1.45, 4.53, 22.82]], "relaxed_positions_A": [[4.26, 2.86, 7.04], [4.22, 5.73, 7.02], [5.54, 4.35, 7.78], [5.55, 1.38, 7.78], [2.9, 1.47, 7.79], [2.9, 4.26, 7.79], [1.39, 2.86, 8.25], [1.44, 5.73, 8.26], [4.24, 4.29, 9.34], [4.24, 1.43, 9.34], [2.78, 2.87, 10.04], [2.8, 5.72, 10.07], [0.05, 0.0, 10.07], [0.02, 2.86, 10.15], [1.44, 4.3, 10.94], [1.45, 1.43, 10.94], [4.29, 5.73, 11.75], [4.11, 2.87, 11.77], [0.01, 1.55, 12.55], [0.01, 4.18, 12.55], [2.83, 4.42, 12.68], [2.83, 1.32, 12.68], [1.28, 5.73, 13.44], [1.46, 2.87, 13.44], [4.27, 1.43, 14.27], [4.27, 4.3, 14.27], [2.83, 0.0, 14.96], [2.79, 2.87, 15.1], [5.61, 2.87, 15.1], [0.01, 0.0, 15.23], [1.46, 1.44, 15.93], [1.44, 4.29, 15.93], [4.27, 2.85, 16.75], [4.11, 5.71, 16.75], [5.66, 4.36, 17.59], [-0.0, 1.31, 17.55], [2.84, 1.51, 17.68], [2.85, 4.18, 17.65], [1.32, 2.83, 18.37], [1.48, 5.71, 18.34], [4.19, 4.34, 19.28], [4.33, 1.48, 19.28], [2.81, 2.81, 19.95], [2.8, 0.16, 19.96], [0.05, 5.66, 19.96], [0.05, 3.07, 20.03], [1.52, 4.34, 20.7], [1.35, 1.46, 20.69], [0.02, 0.08, 33.36], [4.24, 1.51, 31.23], [0.02, 0.09, 29.09], [4.25, 1.52, 26.97], [0.01, 0.09, 24.87], [4.24, 2.8, 22.37], [2.84, 0.08, 33.36], [1.43, 1.51, 31.23], [2.84, 0.09, 29.09], [1.43, 1.52, 27.01], [2.86, 0.06, 24.89], [1.58, 1.45, 22.85], [0.02, 2.95, 33.36], [4.24, 4.38, 31.23], [0.02, 2.96, 29.09], [4.25, 4.39, 26.97], [5.64, 2.92, 24.89], [4.24, 5.67, 22.37], [2.84, 2.95, 33.36], [1.43, 4.38, 31.23], [2.84, 2.96, 29.09], [1.43, 4.39, 27.01], [2.85, 2.96, 24.88], [1.28, 4.32, 22.86]], "largest_force_eV_per_A": 0.038}, "notes_on_the_results": {"warnings": ["The joined cell has rearranged, moving an atom of Au in Au by 1.3 Å, and another search could end elsewhere.", "Alone, the slab of MoN has rearranged, moving an atom of N by 1.3 Å. Its bare levels are that slab's, and the work is measured against it.", "The method joins the film to the table's slab again only where under 0.5 J/m² of work is left, so this joined cell is the search's own, and may not be the lowest. A lower one would have a higher work, and could have another line-up and dipole.", "The comparison with measurements had each search's own bare slabs and joined cell, so it doesn't test a work that is found this way."]}, "run_times": ["structure search with the learned potential PET-MAD and D3 (72 atoms): 196 s on 16 vCPUs (AMD EPYC).", "r²SCAN+rVV10 relaxation of a slab in our DFT code, 5 runs (24 to 72 atoms): 54 to 321 s each on 16 vCPUs (AMD EPYC).", "r²SCAN+rVV10 single point of a slab in our DFT code, 5 runs (24 to 72 atoms): 25 to 169 s each on 16 vCPUs (AMD EPYC).", "r²SCAN+rVV10 single point of the table's slab in our DFT code (48 atoms): 37 s on 16 vCPUs (AMD EPYC)."]}